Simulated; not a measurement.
{"formula": "Cs2PuCl4", "space_group": "I4/mmm", "property": "magnetic ground state among collinear orders", "method": {"name": "r²SCAN+U (U = 1 eV on Pu)", "program": "dft", "known_error": "Our tests don't give its error for the magnetic order of a compound of Np or Pu, and it can choose the wrong order, or give one to a crystal that really has none."}, "notes": ["The moments are spins alone, and a site's is that within a sphere whose radius is about 0.4 of its atom's shortest bond.", "The values with spin–orbit coupling rest on a further run, with no atom moved and the spins started along c. All the others leave it out. A small change in an actinide's spin doesn't show that the coupling matters little.", "In our tests, r²SCAN+U put plutonium's dihalides, Pu₂Cl₅ and Pu₂Br₅ 40 to 110 meV per atom below mixtures of the metal and the trihalide. That is doubtful, since a study of the phase diagram of Pu and PuCl₃ found no lower chloride (Los Alamos report LADC-5728).", "The moments on plutonium are the spins alone, without the orbital moment, which opposes the spin and is usually as large or larger. The real moments on plutonium, and their order, may be quite different, or they may vanish. With five 5f electrons plutonium's real moment is about 1 μB at most, and with six it is zero, so a larger spin here doesn't mean a larger real moment.", "With spin–orbit coupling a gap in r²SCAN+U is usually too narrow, so it needn't be nearer the real one than the gap without."], "caution": "Some of these results are doubtful; see the notes after them.", "structure": {"cell": {"a": 5.625, "c": 17.332}, "sites": [["Cs", "4e", 0, 0, 0.3606], ["Pu", "2a", 0, 0, 0], ["Cl", "4c", 0, 0.5, 0], ["Cl", "4e", 0, 0, 0.1638]], "relaxed_in": "r²SCAN+U (U = 1 eV on Pu)", "starting_structure": "a calculated one from the Alexandria database"}, "values": {"magnetic_order": "ferromagnetic", "kind_of_order_is_decided_in_this_method": false, "net_moment_μB_per_formula_unit": 6.0, "magnetisation_T": 0.26, "site_moments_μB": {"Pu": 5.42}, "with_spin_orbit": {"sizes_of_spin_moments_μB": {"Pu": 5.24}, "net_spin_moment_μB_per_formula_unit": 5.88}, "without_it_on_the_same_k_points": {"sizes_of_spin_moments_μB": {"Pu": 5.42}, "net_spin_moment_μB_per_formula_unit": 6.0}, "list_of_orders": [{"order": "parallel spins", "energy_meV_per_magnetic_atom": 0}, {"order": "spins opposed in none of the Pu–Pu pairs at 5.63 Å and all at 9.54 Å", "energy_meV_per_magnetic_atom": 0.1}, {"order": "spins opposed in 1/4 of the Pu–Pu pairs at 5.63 Å and 1/4 at 9.54 Å", "energy_meV_per_magnetic_atom": 7.4}, {"order": "spins opposed in half of the Pu–Pu pairs at 5.63 Å and half at 9.54 Å", "energy_meV_per_magnetic_atom": 15.0}, {"order": "spins opposed in all of the Pu–Pu pairs at 5.63 Å and half at 9.54 Å", "energy_meV_per_magnetic_atom": 28}]}, "ground_state": {"method": "r²SCAN+U", "program": "dft", "energy_above_hull_meV_per_atom": 17}, "notes_on_the_results": {"notes": ["By their coarse meshes of k-points, the list's energies can be several meV off.", "The lowest calculated mixture of competing phases rests on the fitted energy of Pu, with which that metal's compounds can be off by 1 eV for each of its atoms. Alloys and other metal-rich compounds of Pu are left out in r²SCAN+U, and one of them might lower the mixture.", "The magnetic order is undecided, since the lowest states are too close to rank with confidence. One of them has opposed spins and no net moment, and the values are for another. The pairs that Cl bridges at over 140° are Pu–Cl–Pu at 5.62 Å (180°).", "This is the lowest state found from five collinear starts. The list's distances and energies, per Pu, are from rougher runs with fewer k-points, on the structure relaxed from parallel spins. With the full k-points, and relaxed only where that promised a gain, the best other state lies within 0.1 meV per Pu of it.", "The electrons with a U may settle in several states, and this is the lowest that a search found in this cell."]}}